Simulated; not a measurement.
{"defect": "In in place of Al", "place": "1.7 Å into the amorphous Al₂O₃ from interface 1, bixbyite In₂O₃(001) under amorphous Al₂O₃", "stack": "amorphous Al₂O₃ on bixbyite In₂O₃(001)", "series": ["In on the Al site of amorphous Al₂O₃ in a stack of amorphous Al₂O₃ on bixbyite In₂O₃(001), by its depth at interface 1, bixbyite In₂O₃(001) under amorphous Al₂O₃"], "model": "The clean cell has 230 atoms and is 10.2 × 10.2 Å in the plane. It repeats 15 Å of bixbyite In₂O₃ and 12 Å of amorphous Al₂O₃, with no vacuum. The periodic stack has 15 Å of bixbyite In₂O₃(001), at its own lattice, and 12 Å of amorphous Al₂O₃, with two abrupt interfaces and no hydrogen. The glass was melted and quenched between the crystal's faces, with springs to keep the crystal whole, on the learned potential NEP89, and then annealed on the learned potential PET-MAD, while a restraint kept the layers from polarising along the normal. This one was chosen from 8 that r²SCAN relaxed, by their energies, gaps, built-in fields and odd coordinations. r²SCAN aged it by keeping whichever of 140 local disturbances lowered it, and relaxed its atoms and its period. It is one model of many possible local structures. The disorder of so small a cell leaves a built-in field of about 0.5 V/nm in the film, in HSE06, which shifts its levels with depth.", "method": "Plane-wave PAW DFT in our DFT code, with waves that fade out about a cutoff of 510 eV and end at 561, the one k-point (¼, ¼, ¼) and 0.01 eV of Gaussian smearing. The meta-GGA r²SCAN and the screened hybrid HSE06 each relaxed all the atoms, at a fixed lattice. The learned potential PET-MAD, which knows no charge, relaxed 42 starts near this site and proposed 12 forms. Rough neutral single points, and then the relaxed states' orbitals, suggested which charges could be stable with the Fermi level between about -0.2 and 4.2 eV on HSE06's scale below. No charge past ±4 was tried, nor past ±2 in a cell that differs from the clean one only by an O atom or an added H. r²SCAN relaxed the likeliest forms, and some that were built by rule, with the charge 0 or −1. In each charge that it held, it also relaxed any new form among the lowest two that another learned potential found from those forms and 32 or more distortions. That search had two rounds, whose starts and forms are counted together, repeats included. The second had more and other distortions, and handed up to twice as many forms to r²SCAN. HSE06 relaxed the lowest of them and further starts, with the charge 0 or −1. Each charge's lowest state was then solved again, in every functional, with a free spin and a search for lower electronic states. A charge counts only if it stays at the defect. Its periodic images are removed by this study's own solution of Komsa and Pasquarello's model, with a Gaussian charge and a fitted dipole between layers of calculated permittivity, lined up at the far atoms. As a check, HSE06 relaxed each state again in a cell of twice the area, without that search. A layer's band edges are calculated apart, in the same functional on a k-mesh, and lined up by the potential at its inner atoms. They are the bulk material's, and lack a thin layer's confinement, though a monolayer's are those of the lone sheet. A crystal's have r²SCAN's shift from spin–orbit coupling, which nothing else has, and a glass's lie in the tails of its bands. No energy has vibrations or temperature.", "known_errors": "Against 10 measured levels of dangling bonds at Si and SiC under SiO₂, HSE06 was 0.58 eV off on average (28% of the gap). That failed our check, as it did no better between like cases than predicting no change. On Si its +1/0 levels were on average 0.31 eV too low (28%), and its 0/−1 levels 0.13 eV too high (12%). On SiC those of a C adatom over a second-layer C, which may not be the measured centre, were 2.01 eV too high (62%). Against 46 measured levels of main-group defects in bulk crystals, placed in the middle of such stacks' channels, HSE06 gave a value for 43, and was 0.13 eV off on average (7% of the gap). That missed our marks, but beat predicting no change between like cases. Against 24 measured levels of transition metals placed likewise, HSE06 was 0.18 eV off on average (13% of the gap). That passed our check. Against 9 measured levels in insulators, which are less surely assigned, HSE06 gave a value for 7, and was 0.54 eV off on average (8% of the insulator's calculated gap), mostly too low. That missed our marks, but beat predicting no change between like cases. Against 36 measured valence offsets at insulators, HSE06 was 0.73 eV off on average (36% of their size), mostly too low. That missed our marks, but beat predicting no change between like cases. HSE06's isotropic hyperfine couplings were a median of 22% from 9 measured ones. That missed our marks, but beat predicting no change between like cases. A 4×4 k-mesh moved r²SCAN's formation energies of seven defects by up to 0.03 eV (about 1%) in a stack on Si that is 12 Å wide, and a Si vacancy's by 0.18 eV (about 5%) in one of 11 Å. The search for forms had one round unless the method says two, and it can miss a lower one, above all in a glass. After one round, a harder search put some charge over 0.1 eV lower in r²SCAN in 18 of 70 random defects, by 0.55 eV on average (19% of those formation energies) and up to 1.3. After two, a third round did so in 8 of 50 others, by 0.47 eV on average (23% of those formation energies) and up to 1.0. A state with fewer than two unpaired electrons had our DFT code's light search for lower electronic states, and its standard one lowered none of 180 such states. In 139 defects, VASP's r²SCAN levels on the same structures differed by 0.02 eV on average (0.8% of the first layer's HSE06 gap).", "notes": ["A cell of twice the area moves HSE06's energy of charge 0 by +0.20 eV, so the values aren't converged to better than that.", "None of the other charges that were tried gave HSE06 a deep level in that range. This cell can't show a shallow level.", "The defect may have further levels in its own layer's wider gap, since a charge whose orbital lies in the bands of bixbyite In₂O₃ can't be kept on it here."], "conventions": "Edges, levels and orbitals count from each functional's own valence edge of bixbyite In₂O₃, where that layer comes nearest to the defect. A formation energy has the Fermi level there, and exchanges atoms with tetragonal In and fcc Al. A solid element has its r²SCAN structure, a dense k-mesh, and no spin unless it's Cr, Mn, Fe, Co or Ni. A hybrid's energy for a metal is a doubtful zero, as the program often warned there of an unstable state, and its search lowered Co and Ni by 0.1 to 0.3 eV an atom. Atoms keep their numbers in the clean stack. The near atoms' places count from the defect's centre, with z across the layers. Each is at its periodic image nearest that, so a bond may cross the cell's edge. An IAO charge is an atom's charge in our DFT code's intrinsic atomic orbitals.", "the_site_in_the_clean_stack_in_HSE06": {"atoms": [{"atom": "Al160", "bonds_angstrom": ["O 1.746", "O 1.795", "O 1.817", "O 1.856"], "bond_angles_degrees": [96.9, 97.1, 102.3, 114.2, 119.9, 123.9], "iao_charge": 1.32}]}, "band_edges_eV": {"HSE06": {"bixbyite In₂O₃": {"valence": 0.0, "conduction": 2.6}, "amorphous Al₂O₃": {"valence": -0.1, "conduction": 5.33}}, "HISS": {"bixbyite In₂O₃": {"valence": 0.0, "conduction": 3.55}, "amorphous Al₂O₃": {"valence": -0.18, "conduction": 6.32}}, "TASK": {"bixbyite In₂O₃": {"valence": 0.0, "conduction": 2.67}, "amorphous Al₂O₃": {"valence": -0.05, "conduction": 6.06}}, "r²SCAN": {"bixbyite In₂O₃": {"valence": 0.0, "conduction": 1.67}, "amorphous Al₂O₃": {"valence": 0.01, "conduction": 4.39}}, "G₀W₀ from HSE06, in the bulk crystal, on HSE06's scale, with no like correction to the defect's levels": {"known_error": "G₀W₀'s edges aren't shown to be better than the hybrids'. It has no vertex terms or vibrations, its gap of Si is 1.41 eV, or 26% over the 1.12 measured at room temperature, and a start from r²SCAN made seven crystals' gaps 6 to 15% narrower.", "bixbyite In₂O₃": {"valence": -0.86, "conduction": 2.54}}}, "lowest held charges as the Fermi level rises through the gap of bixbyite In₂O₃": {"HSE06": ["0"], "HISS": ["0"], "TASK": ["0"], "r²SCAN": ["0"]}, "charge_states": [{"charge": "0", "formation_energy_eV": {"HSE06": 3.62, "HISS": 3.71, "r²SCAN": 3.41}, "in_HSE06": {"net_spin_moment_mu_B": 0, "atoms": [{"atom": "In231", "bonds_angstrom": {"O171": 2.026, "O219": 2.084, "O119": 2.162, "O183": 2.168, "O116": 2.237}, "iao_charge": 1.3}, {"atom": "O116", "bonds_angstrom": {"Al159": 1.73, "Al153": 1.816, "In231": 2.237}, "bond_angles_degrees": [92.4, 108.5, 112.3], "iao_charge": -0.89, "iao_charge_in_the_clean_stack": -0.88}, {"atom": "Al127", "bonds_angstrom": {"O216": 1.719, "O188": 1.749, "O118": 1.761, "O194": 1.825}, "bond_angles_degrees": [83.7, 98.1, 98.5, 105.5, 119.7, 139.7], "iao_charge": 1.31, "iao_charge_in_the_clean_stack": 1.31}, {"atom": "Al128", "bonds_angstrom": {"O221": 1.753, "O213": 1.792, "O196": 1.802, "O228": 1.817}, "bond_angles_degrees": [95.6, 96.0, 101.2, 105.1, 128.0, 135.1], "iao_charge": 1.36, "iao_charge_in_the_clean_stack": 1.32}, {"atom": "O204", "bonds_angstrom": {"Al150": 1.793, "Al157": 1.895, "Al139": 1.981}, "bond_angles_degrees": [91.6, 97.6, 165.7], "iao_charge": -0.9, "iao_charge_in_the_clean_stack": -0.88}, {"atom": "Al133", "bonds_angstrom": {"O217": 1.876, "O210": 1.913, "O180": 1.918, "O221": 1.987, "O165": 1.994, "O230": 2.083}, "iao_charge": 1.33, "iao_charge_in_the_clean_stack": 1.32}, {"atom": "O196", "bonds_angstrom": {"Al158": 1.779, "Al128": 1.802, "Al150": 2.018}, "bond_angles_degrees": [100.7, 117.0, 142.3], "iao_charge": -0.89, "iao_charge_in_the_clean_stack": -0.88}], "new_bonds_angstrom": {"O116–In231": 2.24, "O119–In231": 2.16, "Al127–O194": 1.82, "Al130–O219": 1.99, "Al133–O230": 2.08, "Al139–O204": 1.98, "O171–In231": 2.03, "O183–In231": 2.17, "O219–In231": 2.08}, "broken_bonds_angstrom": {"O116–Al127": 2.8, "Al128–O204": 2.83, "Al133–O196": 2.98}, "largest_move_of_a_host_atom_angstrom": {"within 5 Å": 0.69, "beyond": 0.59}, "included_correction_for_periodic_images_eV": -0.03, "near_atoms_angstrom": {"In231": [0.0, 0.0, 0.0], "O171": [0.44, 1.86, 0.67], "O219": [-0.94, -1.27, -1.36], "O119": [1.85, -1.04, -0.42], "O183": [-0.1, -0.98, 1.93], "O116": [-2.12, 0.05, 0.72], "O205": [-0.89, 1.85, -1.7], "Al153": [-1.86, -1.37, 1.81], "O117": [2.23, 1.43, -1.45], "Al121": [3.18, 0.13, -0.36], "Al156": [1.95, 2.57, -0.01], "Al159": [-2.44, 1.44, 1.7], "In47": [-2.11, 0.38, -2.62], "Al158": [1.39, -1.33, 2.86], "Al147": [2.21, -2.76, 0.02], "O180": [3.24, 1.43, 0.88], "In43": [0.15, -2.27, -2.86], "O118": [-3.38, -1.2, -1.8], "O216": [-3.76, 1.38, -1.47], "Al127": [-4.41, -0.11, -0.88], "O196": [2.1, -0.15, 3.99], "O194": [4.2, -0.36, -1.81], "O221": [2.49, 2.39, 3.4], "O188": [4.82, -0.72, 0.47], "O230": [-3.98, 1.61, 2.51], "Al133": [4.1, 1.56, 2.59], "Al128": [1.83, 1.46, 4.73], "O210": [4.44, -0.27, 3.02], "O213": [0.11, 1.33, 5.23], "O217": [4.48, 3.36, 2.21], "Al150": [3.88, -0.64, 4.81], "O165": [4.66, 1.5, 4.5], "Al157": [2.16, -2.07, 6.22], "O228": [2.63, 2.43, 6.04], "O204": [3.09, -0.43, 6.41], "Al139": [2.68, -0.12, 8.32]}}, "change of HSE06's formation energy in a cell of twice the area, eV": 0.2, "higher_forms_without_the_electronic_search": {"r²SCAN": [{"eV_higher": 0.12, "net_spin_moment_mu_B": 0, "new_bonds_angstrom": {"O119–In231": 2.12, "Al130–O219": 2.02, "O171–In231": 2.02, "O183–In231": 2.19, "O205–In231": 2.5, "O219–In231": 2.05}}, {"eV_higher": 0.99, "net_spin_moment_mu_B": 0, "new_bonds_angstrom": {"In3–O212": 2.47, "O116–In231": 2.13, "O119–In231": 2.16, "Al127–O194": 1.76, "Al130–O219": 1.96, "Al139–O204": 1.94, "Al153–O188": 1.83, "O171–In231": 2.13, "O183–In231": 1.99, "O219–In231": 2.13}, "broken_bonds_angstrom": {"In45–O194": 2.7, "O116–Al127": 2.81, "Al121–O188": 3.19, "Al128–O204": 2.96, "Al133–O196": 2.53, "Al153–O183": 3.29}}]}}], "to_add_to_HSE06's_formation_energies_eV": {"with In from bixbyite In₂O₃ that is in equilibrium with the element O": 4.08, "with Al from amorphous Al₂O₃ that is in equilibrium with the element O": -7.49}, "charges_tried_and_not_held": {"HSE06": {"−1": "an electron lay in the stack's own empty states, wholly or in part"}, "r²SCAN": {"−1": "an electron lay in the stack's own empty states, wholly or in part"}}, "agreement_of_the_functionals": {"formation_energies_of_one_sign": "1 of 1"}, "run_times": ["r²SCAN relaxation in our DFT code (230 atoms): 73 s on 16 vCPUs (AMD EPYC).", "search of the defect's forms with the learned potential PET-MAD, 2 runs (230 atoms): 158 to 210 s each on 16 vCPUs (AMD EPYC, Intel Xeon).", "r²SCAN single point with a search for lower states in our DFT code (230 atoms): 100 s on 16 vCPUs (AMD EPYC).", "r²SCAN rough single points on the proposed forms in our DFT code, 4 runs (230 atoms): 62 to 131 s each on 16 vCPUs (AMD EPYC 9755).", "r²SCAN relaxation in our DFT code, 8 runs (230 atoms): 10 to 13 s each on one H100.", "relaxations with a learned potential, and not DFT, 2 runs (230 atoms): 8 to 15 s each on one shared H100.", "r²SCAN single point with a search for lower states in our DFT code, 2 runs (230 atoms): 11 to 13 s each on one H100.", "HSE06 relaxation in our DFT code (230 atoms): 186 s on 16 vCPUs (AMD EPYC).", "HSE06 single point with a search for lower states in our DFT code (230 atoms): 371 s on 32 vCPUs (AMD EPYC).", "HSE06 relaxation in our DFT code, 3 runs (230 to 460 atoms): 14 to 33 s each on one H100.", "HSE06 single point with a search for lower states in our DFT code (230 atoms): 29 s on one H100.", "HISS single point with a search for lower states in our DFT code (230 atoms): 43 s on one H100.", "HISS single point with a search for lower states in our DFT code (230 atoms): 462 s on 32 vCPUs (AMD EPYC).", "TASK single point with a search for lower states in our DFT code (230 atoms): 11 s on one H100.", "TASK single point with a search for lower states in our DFT code (230 atoms): 94 s on 16 vCPUs (AMD EPYC).", "HSE06 relaxation in our DFT code (460 atoms): 26 s on one H200."]}